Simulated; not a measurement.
{"material": "amorphous Y₀.₈B₀.₂O₁.₅ on 4H-SiC", "family": "amorphous insulators on GaN and silicon carbide", "design": {"channel": "4H-SiC", "host": "Y", "guest": "B", "share": 0.2, "nitrogen": 0}, "what": "one periodic stack of amorphous Y₀.₈B₀.₂O₁.₅ and 4H-SiC(0001), with two interfaces", "formula": "Y32B8C120H24O72Si120", "method": "Quenched from the melt with the learned potential PET-MAD, and partly relaxed in r²SCAN with the channel's inner planes held. The barriers use this stack's line-up, HSE06 edges for the channel, and dielectric-dependent PBE0 edges for the vibrating glass. The channel is two mirrored halves, whose backs are capped with hydrogen and face each other across a gap.", "check_against_measurements": {"summary": "Barriers for holes were compared with 18 photoemission values from three groups, mostly of simple oxides on GaN. A change of insulator within one group's values was 0.63 eV off, against 1.03 eV for predicting no change, but among the metal oxides alone it was hardly better than predicting no change. Barriers for electrons failed the same check (1.6 eV off, no better than no change), and oxynitrides, the interface's own dipole and the other properties are unchecked.", "properties": {"barrier for holes": {"bar": "missed, with an error in a change of 0.63 eV, where 0.5 was allowed and predicting no change gives 1.03", "least_change_taken_as_resolved": "0.65 eV"}}, "failed": {"barrier for electrons": "an error in a change of 1.63 eV, against a bar of 0.50 and 1.60 for predicting no change"}}, "known_limit": "Against 12 measured cases on GaN and SiC, ten of this method's conduction edges were within about 0.8 eV, as often high as low. MgO's was about 3 eV too low, and that of an oxide of Al and Ti 1.5 eV too high. So a change in the barrier for electrons between insulators was no better than predicting none.", "caveats": ["By our own rule, a cell is partly crystallised if its cations' strongest Bragg peak is over half a perfect crystal's. Glassy ones have 0.15 to 0.4 of it, and some lie between.", "The hybrid's gaps of these glasses can miss those of real films by about 2 eV either way. Silica's is 9.9 eV against a measured 8.9 (Afanas'ev and Stesmans, 2000), and MgO's barriers on GaN are 2.3 eV for holes and 0.1 for electrons, against a measured 1.2 and 2.8 (Supardan and colleagues, 2019)."], "quench_ps": 13.8, "partly_crystallised": false, "strongest_bragg_peak_of_the_cations": 0.308, "barriers_ev": {"electrons": 0.532, "holes": 2.429}, "r2scan_gap_at_one_k_point_ev": 2.615, "largest_force_left_ev_angstrom": 0.118, "structure_from_learned_potential": {"lattice_angstrom": [[9.228, 5.328, 0.0], [-9.228, 5.328, 0.0], [0.0, 0.0, 45.063]], "sites_fractional": [["Si", 0.0001, 0.5042, 0.6091], ["Si", 0.167, 0.8373, 0.6106], ["Si", 0.0006, 0.001, 0.6074], ["Si", 0.1667, 0.3333, 0.6049], ["Si", 0.3317, 0.6676, 0.6106], ["Si", 0.3301, 0.1729, 0.6072], ["Si", 0.4961, 0.5035, 0.6081], ["Si", 0.6715, 0.8404, 0.6103], ["Si", 0.5007, 0.0054, 0.611], ["Si", 0.6655, 0.3366, 0.607], ["Si", 0.8278, 0.6657, 0.6098], ["Si", 0.8338, 0.169, 0.6071], ["C", 0.1675, 0.6708, 0.5955], ["C", 0.3336, 0.0048, 0.5961], ["C", 0.1652, 0.1672, 0.5923], ["C", 0.3311, 0.5035, 0.5938], ["C", 0.4999, 0.8365, 0.5966], ["C", 0.4981, 0.3366, 0.5939], ["C", 0.6653, 0.6703, 0.5951], ["C", 0.8345, 0.0026, 0.5938], ["C", 0.6653, 0.1681, 0.5944], ["C", 0.8337, 0.5029, 0.5944], ["C", 0.9982, 0.8316, 0.5953], ["C", 0.0006, 0.3376, 0.5942], ["Si", 0.1669, 0.6676, 0.5531], ["Si", 0.3334, 0.0005, 0.5531], ["Si", 0.1664, 0.1664, 0.5513], ["Si", 0.3333, 0.5014, 0.5521], ["Si", 0.4999, 0.8339, 0.5536], ["Si", 0.4995, 0.3338, 0.5521], ["Si", 0.6667, 0.6677, 0.5529], ["Si", 0.833, 0.9998, 0.5523], ["Si", 0.6658, 0.1661, 0.5525], ["Si", 0.8338, 0.501, 0.5525], ["Si", 0.9994, 0.8322, 0.553], ["Si", 0.9999, 0.3344, 0.5521], ["C", 0.1667, 0.5, 0.5384], ["C", 0.3333, 0.8333, 0.5384], ["C", 0.1667, 1.0, 0.5384], ["C", 0.3333, 0.3333, 0.5384], ["C", 0.5, 0.6667, 0.5384], ["C", 0.5, 0.1667, 0.5384], ["C", 0.6667, 0.5, 0.5384], ["C", 0.8333, 0.8333, 0.5384], ["C", 0.6667, 1.0, 0.5384], ["C", 0.8333, 0.3333, 0.5384], ["C", 0.0, 0.6667, 0.5384], ["C", 0.0, 0.1667, 0.5384], ["Si", 0.1667, 0.5, 0.4964], ["Si", 0.3333, 0.8333, 0.4964], ["Si", 0.1667, 1.0, 0.4964], ["Si", 0.3333, 0.3333, 0.4964], ["Si", 0.5, 0.6667, 0.4964], ["Si", 0.5, 0.1667, 0.4964], ["Si", 0.6667, 0.5, 0.4964], ["Si", 0.8333, 0.8333, 0.4964], ["Si", 0.6667, 1.0, 0.4964], ["Si", 0.8333, 0.3333, 0.4964], ["Si", 0.0, 0.6667, 0.4964], ["Si", 0.0, 0.1667, 0.4964], ["C", 0.1667, 0.6667, 0.4824], ["C", 0.3333, 0.0, 0.4824], ["C", 0.1667, 0.1667, 0.4824], ["C", 0.3333, 0.5, 0.4824], ["C", 0.5, 0.8333, 0.4824], ["C", 0.5, 0.3333, 0.4824], ["C", 0.6667, 0.6667, 0.4824], ["C", 0.8333, 0.0, 0.4824], ["C", 0.6667, 0.1667, 0.4824], ["C", 0.8333, 0.5, 0.4824], ["C", 0.0, 0.8333, 0.4824], ["C", 0.0, 0.3333, 0.4824], ["Si", 0.1667, 0.6667, 0.4405], ["Si", 0.3333, 0.0, 0.4405], ["Si", 0.1667, 0.1667, 0.4405], ["Si", 0.3333, 0.5, 0.4405], ["Si", 0.5, 0.8333, 0.4405], ["Si", 0.5, 0.3333, 0.4405], ["Si", 0.6667, 0.6667, 0.4405], ["Si", 0.8333, 0.0, 0.4405], ["Si", 0.6667, 0.1667, 0.4405], ["Si", 0.8333, 0.5, 0.4405], ["Si", 0.0, 0.8333, 0.4405], ["Si", 0.0, 0.3333, 0.4405], ["C", 1.0, 0.5, 0.4267], ["C", 0.1667, 0.8333, 0.4267], ["C", 0.0, 0.0, 0.4267], ["C", 0.1667, 0.3333, 0.4267], ["C", 0.3333, 0.6667, 0.4267], ["C", 0.3333, 0.1667, 0.4267], ["C", 0.5, 0.5, 0.4267], ["C", 0.6667, 0.8333, 0.4267], ["C", 0.5, 1.0, 0.4267], ["C", 0.6667, 0.3333, 0.4267], ["C", 0.8333, 0.6667, 0.4267], ["C", 0.8333, 0.1667, 0.4267], ["Si", 1.0, 0.5, 0.3846], ["Si", 0.1667, 0.8333, 0.3846], ["Si", 0.0, 0.0, 0.3846], ["Si", 0.1667, 0.3333, 0.3846], ["Si", 0.3333, 0.6667, 0.3846], ["Si", 0.3333, 0.1667, 0.3846], ["Si", 0.5, 0.5, 0.3846], ["Si", 0.6667, 0.8333, 0.3846], ["Si", 0.5, 1.0, 0.3846], ["Si", 0.6667, 0.3333, 0.3846], ["Si", 0.8333, 0.6667, 0.3846], ["Si", 0.8333, 0.1667, 0.3846], ["C", 0.1667, 0.6667, 0.3706], ["C", 0.3333, 0.0, 0.3706], ["C", 0.1667, 0.1667, 0.3706], ["C", 0.3333, 0.5, 0.3706], ["C", 0.5, 0.8333, 0.3706], ["C", 0.5, 0.3333, 0.3706], ["C", 0.6667, 0.6667, 0.3706], ["C", 0.8333, 0.0, 0.3706], ["C", 0.6667, 0.1667, 0.3706], ["C", 0.8333, 0.5, 0.3706], ["C", 0.0, 0.8333, 0.3706], ["C", 0.0, 0.3333, 0.3706], ["H", 0.1667, 0.6667, 0.3469], ["H", 0.3333, 0.0, 0.3469], ["H", 0.1667, 0.1667, 0.3469], ["H", 0.3333, 0.5, 0.3469], ["H", 0.5, 0.8333, 0.3469], ["H", 0.5, 0.3333, 0.3469], ["H", 0.6667, 0.6667, 0.3469], ["H", 0.8333, 0.0, 0.3469], ["H", 0.6667, 0.1667, 0.3469], ["H", 0.8333, 0.5, 0.3469], ["H", 0.0, 0.8333, 0.3469], ["H", 0.0, 0.3333, 0.3469], ["Si", 0.9989, 0.4965, 0.9983], ["Si", 0.1697, 0.8381, 0.9993], ["Si", 0.0018, 0.0059, 0.9993], ["Si", 0.1723, 0.334, 0.0009], ["Si", 0.3302, 0.6662, 0.9981], ["Si", 0.3313, 0.1608, 0.0053], ["Si", 0.5001, 0.4989, 0.9989], ["Si", 0.6727, 0.8334, 0.9995], ["Si", 0.4935, 0.9976, 0.003], ["Si", 0.663, 0.3302, 0.9987], ["Si", 0.8349, 0.6649, 0.9992], ["Si", 0.8263, 0.1619, 0.9995], ["C", 0.1643, 0.6668, 0.0124], ["C", 0.3297, 0.9948, 0.0174], ["C", 0.1667, 0.1673, 0.0154], ["C", 0.3355, 0.5031, 0.0135], ["C", 0.5007, 0.8313, 0.0127], ["C", 0.4995, 0.3331, 0.0141], ["C", 0.6675, 0.6643, 0.0134], ["C", 0.8338, 0.0011, 0.014], ["C", 0.6636, 0.1653, 0.014], ["C", 0.8325, 0.4967, 0.0128], ["C", 0.001, 0.8355, 0.0125], ["C", 0.9992, 0.33, 0.0126], ["Si", 0.1661, 0.6668, 0.0552], ["Si", 0.3321, 0.9983, 0.0577], ["Si", 0.1659, 0.1667, 0.0567], ["Si", 0.3341, 0.5011, 0.0556], ["Si", 0.5001, 0.8323, 0.0555], ["Si", 0.5009, 0.3344, 0.0561], ["Si", 0.6667, 0.6661, 0.0555], ["Si", 0.8334, 0.0002, 0.0558], ["Si", 0.6666, 0.1669, 0.056], ["Si", 0.8332, 0.4994, 0.0552], ["Si", 0.0002, 0.8337, 0.0552], ["Si", 0.9997, 0.3327, 0.0553], ["C", 0.1667, 0.5, 0.0697], ["C", 0.3333, 0.8333, 0.0697], ["C", 0.1667, 1.0, 0.0697], ["C", 0.3333, 0.3333, 0.0697], ["C", 0.5, 0.6667, 0.0697], ["C", 0.5, 0.1667, 0.0697], ["C", 0.6667, 0.5, 0.0697], ["C", 0.8333, 0.8333, 0.0697], ["C", 0.6667, 1.0, 0.0697], ["C", 0.8333, 0.3333, 0.0697], ["C", 0.0, 0.6667, 0.0697], ["C", 0.0, 0.1667, 0.0697], ["Si", 0.1667, 0.5, 0.1117], ["Si", 0.3333, 0.8333, 0.1117], ["Si", 0.1667, 1.0, 0.1117], ["Si", 0.3333, 0.3333, 0.1117], ["Si", 0.5, 0.6667, 0.1117], ["Si", 0.5, 0.1667, 0.1117], ["Si", 0.6667, 0.5, 0.1117], ["Si", 0.8333, 0.8333, 0.1117], ["Si", 0.6667, 1.0, 0.1117], ["Si", 0.8333, 0.3333, 0.1117], ["Si", 0.0, 0.6667, 0.1117], ["Si", 0.0, 0.1667, 0.1117], ["C", 0.1667, 0.6667, 0.1257], ["C", 0.3333, 0.0, 0.1257], ["C", 0.1667, 0.1667, 0.1257], ["C", 0.3333, 0.5, 0.1257], ["C", 0.5, 0.8333, 0.1257], ["C", 0.5, 0.3333, 0.1257], ["C", 0.6667, 0.6667, 0.1257], ["C", 0.8333, 0.0, 0.1257], ["C", 0.6667, 0.1667, 0.1257], ["C", 0.8333, 0.5, 0.1257], ["C", 0.0, 0.8333, 0.1257], ["C", 0.0, 0.3333, 0.1257], ["Si", 0.1667, 0.6667, 0.1676], ["Si", 0.3333, 0.0, 0.1676], ["Si", 0.1667, 0.1667, 0.1676], ["Si", 0.3333, 0.5, 0.1676], ["Si", 0.5, 0.8333, 0.1676], ["Si", 0.5, 0.3333, 0.1676], ["Si", 0.6667, 0.6667, 0.1676], ["Si", 0.8333, 0.0, 0.1676], ["Si", 0.6667, 0.1667, 0.1676], ["Si", 0.8333, 0.5, 0.1676], ["Si", 0.0, 0.8333, 0.1676], ["Si", 0.0, 0.3333, 0.1676], ["C", 1.0, 0.5, 0.1815], ["C", 0.1667, 0.8333, 0.1815], ["C", 0.0, 0.0, 0.1815], ["C", 0.1667, 0.3333, 0.1815], ["C", 0.3333, 0.6667, 0.1815], ["C", 0.3333, 0.1667, 0.1815], ["C", 0.5, 0.5, 0.1815], ["C", 0.6667, 0.8333, 0.1815], ["C", 0.5, 1.0, 0.1815], ["C", 0.6667, 0.3333, 0.1815], ["C", 0.8333, 0.6667, 0.1815], ["C", 0.8333, 0.1667, 0.1815], ["Si", 1.0, 0.5, 0.2235], ["Si", 0.1667, 0.8333, 0.2235], ["Si", 0.0, 0.0, 0.2235], ["Si", 0.1667, 0.3333, 0.2235], ["Si", 0.3333, 0.6667, 0.2235], ["Si", 0.3333, 0.1667, 0.2235], ["Si", 0.5, 0.5, 0.2235], ["Si", 0.6667, 0.8333, 0.2235], ["Si", 0.5, 1.0, 0.2235], ["Si", 0.6667, 0.3333, 0.2235], ["Si", 0.8333, 0.6667, 0.2235], ["Si", 0.8333, 0.1667, 0.2235], ["C", 0.1667, 0.6667, 0.2375], ["C", 0.3333, 0.0, 0.2375], ["C", 0.1667, 0.1667, 0.2375], ["C", 0.3333, 0.5, 0.2375], ["C", 0.5, 0.8333, 0.2375], ["C", 0.5, 0.3333, 0.2375], ["C", 0.6667, 0.6667, 0.2375], ["C", 0.8333, 0.0, 0.2375], ["C", 0.6667, 0.1667, 0.2375], ["C", 0.8333, 0.5, 0.2375], ["C", 0.0, 0.8333, 0.2375], ["C", 0.0, 0.3333, 0.2375], ["H", 0.1667, 0.6667, 0.2612], ["H", 0.3333, 0.0, 0.2612], ["H", 0.1667, 0.1667, 0.2612], ["H", 0.3333, 0.5, 0.2612], ["H", 0.5, 0.8333, 0.2612], ["H", 0.5, 0.3333, 0.2612], ["H", 0.6667, 0.6667, 0.2612], ["H", 0.8333, 0.0, 0.2612], ["H", 0.6667, 0.1667, 0.2612], ["H", 0.8333, 0.5, 0.2612], ["H", 0.0, 0.8333, 0.2612], ["H", 0.0, 0.3333, 0.2612], ["O", 0.8385, 0.1753, 0.6431], ["O", 0.1437, 0.0874, 0.7722], ["O", 0.5475, 0.6615, 0.705], ["O", 0.5237, 0.2311, 0.6941], ["O", 0.2517, 0.3713, 0.7878], ["O", 0.0461, 0.1838, 0.8364], ["Y", 0.9009, 0.0592, 0.6752], ["Y", 0.8849, 0.8446, 0.9326], ["O", 0.062, 0.8906, 0.7017], ["O", 0.6522, 0.1708, 0.7576], ["O", 0.0997, 0.6047, 0.7085], ["O", 0.8419, 0.6635, 0.9628], ["Y", 0.5091, 0.6972, 0.9337], ["O", 0.3016, 0.12, 0.7339], ["O", 0.0042, 0.4871, 0.9618], ["O", 0.2935, 0.5079, 0.7189], ["O", 0.6881, 0.6823, 0.9109], ["Y", 0.618, 0.1147, 0.9312], ["O", 0.4816, 0.2435, 0.8141], ["Y", 0.0755, 0.8181, 0.8655], ["Y", 0.147, 0.4691, 0.6772], ["O", 0.058, 0.6024, 0.77], ["O", 0.4827, 0.4964, 0.6437], ["B", 0.5023, 0.7624, 0.7806], ["Y", 0.7729, 0.0609, 0.7464], ["Y", 0.0039, 0.7594, 0.7901], ["O", 0.4614, 0.0017, 0.9673], ["Y", 0.5903, 0.0943, 0.8062], ["O", 0.6886, 0.8605, 0.6464], ["O", 0.4584, 0.6131, 0.7864], ["B", 0.4349, 0.539, 0.7169], ["O", 0.4964, 0.4918, 0.9621], ["O", 0.9561, 0.0233, 0.7234], ["O", 0.0138, 0.0117, 0.643], ["O", 0.6498, 0.8169, 0.8515], ["O", 0.1886, 0.3331, 0.9645], ["O", 0.0644, 0.9314, 0.8248], ["O", 0.3679, 0.8803, 0.7061], ["O", 0.2363, 0.7794, 0.885], ["Y", 0.8992, 0.4571, 0.8664], ["Y", 0.199, 0.4116, 0.8686], ["B", 0.9778, 0.9034, 0.7229], ["O", 0.9495, 0.2929, 0.6984], ["O", 0.6528, 0.3218, 0.9624], ["Y", 0.7102, 0.4636, 0.8113], ["O", 0.3835, 0.4724, 0.8322], ["B", 0.2203, 0.0347, 0.757], ["O", 0.9476, 0.6376, 0.8347], ["O", 0.8133, 0.6503, 0.6464], ["O", 0.6628, 0.3412, 0.6429], ["O", 0.6742, 0.464, 0.8584], ["Y", 0.5086, 0.2353, 0.8688], ["Y", 0.8408, 0.929, 0.8246], ["O", 0.3216, 0.1295, 0.9696], ["Y", 0.1639, 0.2601, 0.7377], ["Y", 0.7254, 0.2334, 0.6766], ["O", 0.7831, 0.3114, 0.8234], ["Y", 0.9904, 0.6783, 0.6762], ["O", 0.1965, 0.228, 0.6871], ["O", 0.428, 0.8273, 0.7893], ["O", 0.0232, 0.9708, 0.8922], ["O", 0.9065, 0.7959, 0.7438], ["O", 0.1402, 0.2238, 0.9044], ["Y", 0.5383, 0.275, 0.7404], ["O", 0.1726, 0.3184, 0.6421], ["B", 0.1349, 0.1093, 0.8874], ["O", 0.7846, 0.0644, 0.7992], ["Y", 0.2278, 0.1686, 0.8176], ["O", 0.691, 0.8336, 0.9636], ["Y", 0.9205, 0.4434, 0.7372], ["O", 0.9435, 0.6523, 0.9042], ["O", 0.6186, 0.8267, 0.7617], ["O", 0.5584, 0.9054, 0.9127], ["Y", 0.5779, 0.5989, 0.8677], ["O", 0.7723, 0.7097, 0.7999], ["B", 0.3391, 0.0161, 0.9538], ["O", 0.3086, 0.1861, 0.6447], ["O", 0.0615, 0.4497, 0.9028], ["O", 0.3921, 0.6039, 0.8899], ["O", 0.0775, 0.4622, 0.8413], ["O", 0.5019, 0.0138, 0.6479], ["Y", 0.3113, 0.0265, 0.6836], ["O", 0.4933, 0.3865, 0.9029], ["Y", 0.1406, 0.6659, 0.9265], ["Y", 0.4588, 0.8387, 0.8704], ["O", 0.9796, 0.2759, 0.7574], ["O", 0.5144, 0.0452, 0.8521], ["O", 0.809, 0.1582, 0.9627], ["O", 0.0057, 0.0218, 0.9634], ["O", 0.4748, 0.4447, 0.7297], ["Y", 0.0088, 0.2979, 0.9381], ["O", 0.7155, 0.2987, 0.9003], ["O", 0.2168, 0.9106, 0.7656], ["O", 0.3275, 0.6578, 0.6472], ["O", 0.3222, 0.6661, 0.9617], ["O", 0.7223, 0.4722, 0.7625], ["Y", 0.2594, 0.7451, 0.7441], ["O", 0.2009, 0.869, 0.9618], ["O", 0.2525, 0.1399, 0.8693], ["O", 0.1709, 0.8435, 0.6471], ["O", 0.0054, 0.5091, 0.6459], ["B", 0.3602, 0.4865, 0.8024], ["Y", 0.6132, 0.4692, 0.6746], ["Y", 0.6774, 0.6539, 0.7538], ["O", 0.6973, 0.0219, 0.6991], ["Y", 0.9781, 0.3016, 0.8064], ["O", 0.7961, 0.4723, 0.7], ["Y", 0.3359, 0.2795, 0.9355], ["Y", 0.51, 0.8337, 0.6767], ["O", 0.3788, 0.0713, 0.9248], ["Y", 0.7128, 0.489, 0.9259], ["B", 0.2237, 0.2384, 0.6578]]}, "structure_after_r2scan": {"lattice_angstrom": [[9.228, 5.328, 0.0], [-9.228, 5.328, 0.0], [0.0, 0.0, 45.063]], "sites_fractional": [["Si", 0.9995, 0.5017, 0.6087], ["Si", 0.1654, 0.8344, 0.6102], ["Si", 0.0, 0.9993, 0.6075], ["Si", 0.1662, 0.3309, 0.6045], ["Si", 0.3299, 0.6641, 0.6102], ["Si", 0.3297, 0.1711, 0.6071], ["Si", 0.4957, 0.5018, 0.6079], ["Si", 0.6709, 0.8377, 0.6098], ["Si", 0.4998, 0.0022, 0.6109], ["Si", 0.6654, 0.3341, 0.6069], ["Si", 0.827, 0.6631, 0.6093], ["Si", 0.833, 0.1668, 0.607], ["C", 0.1667, 0.6688, 0.5953], ["C", 0.3328, 0.0028, 0.5964], ["C", 0.1648, 0.1651, 0.5922], ["C", 0.3306, 0.501, 0.5936], ["C", 0.499, 0.8338, 0.5967], ["C", 0.498, 0.3347, 0.594], ["C", 0.6649, 0.6684, 0.5949], ["C", 0.834, 0.0009, 0.5938], ["C", 0.6646, 0.1657, 0.5944], ["C", 0.833, 0.5006, 0.5943], ["C", 0.9973, 0.8301, 0.5953], ["C", 1.0, 0.3352, 0.5941], ["Si", 0.1667, 0.6672, 0.553], ["Si", 0.3334, 0.0004, 0.5531], ["Si", 0.1663, 0.166, 0.5513], ["Si", 0.3332, 0.501, 0.552], ["Si", 0.4997, 0.8334, 0.5535], ["Si", 0.4994, 0.3334, 0.5522], ["Si", 0.6666, 0.6673, 0.5528], ["Si", 0.8331, 0.9996, 0.5523], ["Si", 0.6657, 0.1657, 0.5525], ["Si", 0.8338, 0.5006, 0.5524], ["Si", 0.9991, 0.8319, 0.5529], ["Si", 0.9999, 0.334, 0.5521], ["C", 0.1667, 0.5, 0.5384], ["C", 0.3333, 0.8333, 0.5384], ["C", 0.1667, 1.0, 0.5384], ["C", 0.3333, 0.3333, 0.5384], ["C", 0.5, 0.6667, 0.5384], ["C", 0.5, 0.1667, 0.5384], ["C", 0.6667, 0.5, 0.5384], ["C", 0.8333, 0.8333, 0.5384], ["C", 0.6667, 1.0, 0.5384], ["C", 0.8333, 0.3333, 0.5384], ["C", 0.0, 0.6667, 0.5384], ["C", 0.0, 0.1667, 0.5384], ["Si", 0.1667, 0.5, 0.4964], ["Si", 0.3333, 0.8333, 0.4964], ["Si", 0.1667, 1.0, 0.4964], ["Si", 0.3333, 0.3333, 0.4964], ["Si", 0.5, 0.6667, 0.4964], ["Si", 0.5, 0.1667, 0.4964], ["Si", 0.6667, 0.5, 0.4964], ["Si", 0.8333, 0.8333, 0.4964], ["Si", 0.6667, 1.0, 0.4964], ["Si", 0.8333, 0.3333, 0.4964], ["Si", 0.0, 0.6667, 0.4964], ["Si", 0.0, 0.1667, 0.4964], ["C", 0.1667, 0.6667, 0.4824], ["C", 0.3333, 0.0, 0.4824], ["C", 0.1667, 0.1667, 0.4824], ["C", 0.3333, 0.5, 0.4824], ["C", 0.5, 0.8333, 0.4824], ["C", 0.5, 0.3333, 0.4824], ["C", 0.6667, 0.6667, 0.4824], ["C", 0.8333, 0.0, 0.4824], ["C", 0.6667, 0.1667, 0.4824], ["C", 0.8333, 0.5, 0.4824], ["C", 0.0, 0.8333, 0.4824], ["C", 0.0, 0.3333, 0.4824], ["Si", 0.1667, 0.6667, 0.4405], ["Si", 0.3333, 0.0, 0.4405], ["Si", 0.1667, 0.1667, 0.4405], ["Si", 0.3333, 0.5, 0.4405], ["Si", 0.5, 0.8333, 0.4405], ["Si", 0.5, 0.3333, 0.4405], ["Si", 0.6667, 0.6667, 0.4405], ["Si", 0.8333, 0.0, 0.4405], ["Si", 0.6667, 0.1667, 0.4405], ["Si", 0.8333, 0.5, 0.4405], ["Si", 0.0, 0.8333, 0.4405], ["Si", 0.0, 0.3333, 0.4405], ["C", 1.0, 0.5, 0.4267], ["C", 0.1667, 0.8333, 0.4267], ["C", 0.0, 0.0, 0.4267], ["C", 0.1667, 0.3333, 0.4267], ["C", 0.3333, 0.6667, 0.4267], ["C", 0.3333, 0.1667, 0.4267], ["C", 0.5, 0.5, 0.4267], ["C", 0.6667, 0.8333, 0.4267], ["C", 0.5, 1.0, 0.4267], ["C", 0.6667, 0.3333, 0.4267], ["C", 0.8333, 0.6667, 0.4267], ["C", 0.8333, 0.1667, 0.4267], ["Si", 1.0, 0.5, 0.3846], ["Si", 0.1667, 0.8333, 0.3846], ["Si", 0.0, 0.0, 0.3846], ["Si", 0.1667, 0.3333, 0.3846], ["Si", 0.3333, 0.6667, 0.3846], ["Si", 0.3333, 0.1667, 0.3846], ["Si", 0.5, 0.5, 0.3846], ["Si", 0.6667, 0.8333, 0.3846], ["Si", 0.5, 1.0, 0.3846], ["Si", 0.6667, 0.3333, 0.3846], ["Si", 0.8333, 0.6667, 0.3846], ["Si", 0.8333, 0.1667, 0.3846], ["C", 0.1667, 0.6667, 0.3706], ["C", 0.3333, 0.0, 0.3706], ["C", 0.1667, 0.1667, 0.3706], ["C", 0.3333, 0.5, 0.3706], ["C", 0.5, 0.8333, 0.3706], ["C", 0.5, 0.3333, 0.3706], ["C", 0.6667, 0.6667, 0.3706], ["C", 0.8333, 0.0, 0.3706], ["C", 0.6667, 0.1667, 0.3706], ["C", 0.8333, 0.5, 0.3706], ["C", 0.0, 0.8333, 0.3706], ["C", 0.0, 0.3333, 0.3706], ["H", 0.1667, 0.6667, 0.3469], ["H", 0.3333, 0.0, 0.3469], ["H", 0.1667, 0.1667, 0.3469], ["H", 0.3333, 0.5, 0.3469], ["H", 0.5, 0.8333, 0.3469], ["H", 0.5, 0.3333, 0.3469], ["H", 0.6667, 0.6667, 0.3469], ["H", 0.8333, 0.0, 0.3469], ["H", 0.6667, 0.1667, 0.3469], ["H", 0.8333, 0.5, 0.3469], ["H", 0.0, 0.8333, 0.3469], ["H", 0.0, 0.3333, 0.3469], ["Si", 0.0004, 0.4968, 0.9977], ["Si", 0.1709, 0.838, 0.999], ["Si", 0.0026, 0.0065, 0.9994], ["Si", 0.1741, 0.3343, 0.0007], ["Si", 0.3326, 0.6664, 0.9978], ["Si", 0.3324, 0.1604, 0.0048], ["Si", 0.5014, 0.4997, 0.9991], ["Si", 0.6746, 0.834, 0.9994], ["Si", 0.4953, 0.9977, 0.0027], ["Si", 0.6637, 0.3301, 0.9986], ["Si", 0.8367, 0.6651, 0.9991], ["Si", 0.8273, 0.1616, 0.9994], ["C", 0.166, 0.667, 0.0119], ["C", 0.3312, 0.995, 0.017], ["C", 0.1683, 0.1674, 0.0152], ["C", 0.3364, 0.5033, 0.0135], ["C", 0.5023, 0.8317, 0.0125], ["C", 0.5, 0.3328, 0.014], ["C", 0.6693, 0.6648, 0.0133], ["C", 0.8347, 0.0013, 0.0141], ["C", 0.6647, 0.1654, 0.0139], ["C", 0.8339, 0.4968, 0.0125], ["C", 0.0024, 0.8359, 0.0123], ["C", 0.0006, 0.3303, 0.0122], ["Si", 0.1663, 0.6668, 0.0549], ["Si", 0.3322, 0.9982, 0.0574], ["Si", 0.1662, 0.1667, 0.0565], ["Si", 0.3342, 0.5011, 0.0555], ["Si", 0.5004, 0.8324, 0.0553], ["Si", 0.5007, 0.3341, 0.0559], ["Si", 0.667, 0.6661, 0.0554], ["Si", 0.8335, 0.0002, 0.0557], ["Si", 0.6666, 0.1668, 0.0559], ["Si", 0.8334, 0.4992, 0.0551], ["Si", 0.0006, 0.8338, 0.0551], ["Si", 0.9998, 0.3326, 0.0551], ["C", 0.1667, 0.5, 0.0697], ["C", 0.3333, 0.8333, 0.0697], ["C", 0.1667, 1.0, 0.0697], ["C", 0.3333, 0.3333, 0.0697], ["C", 0.5, 0.6667, 0.0697], ["C", 0.5, 0.1667, 0.0697], ["C", 0.6667, 0.5, 0.0697], ["C", 0.8333, 0.8333, 0.0697], ["C", 0.6667, 1.0, 0.0697], ["C", 0.8333, 0.3333, 0.0697], ["C", 0.0, 0.6667, 0.0697], ["C", 0.0, 0.1667, 0.0697], ["Si", 0.1667, 0.5, 0.1117], ["Si", 0.3333, 0.8333, 0.1117], ["Si", 0.1667, 1.0, 0.1117], ["Si", 0.3333, 0.3333, 0.1117], ["Si", 0.5, 0.6667, 0.1117], ["Si", 0.5, 0.1667, 0.1117], ["Si", 0.6667, 0.5, 0.1117], ["Si", 0.8333, 0.8333, 0.1117], ["Si", 0.6667, 1.0, 0.1117], ["Si", 0.8333, 0.3333, 0.1117], ["Si", 0.0, 0.6667, 0.1117], ["Si", 0.0, 0.1667, 0.1117], ["C", 0.1667, 0.6667, 0.1257], ["C", 0.3333, 0.0, 0.1257], ["C", 0.1667, 0.1667, 0.1257], ["C", 0.3333, 0.5, 0.1257], ["C", 0.5, 0.8333, 0.1257], ["C", 0.5, 0.3333, 0.1257], ["C", 0.6667, 0.6667, 0.1257], ["C", 0.8333, 0.0, 0.1257], ["C", 0.6667, 0.1667, 0.1257], ["C", 0.8333, 0.5, 0.1257], ["C", 0.0, 0.8333, 0.1257], ["C", 0.0, 0.3333, 0.1257], ["Si", 0.1667, 0.6667, 0.1676], ["Si", 0.3333, 0.0, 0.1676], ["Si", 0.1667, 0.1667, 0.1676], ["Si", 0.3333, 0.5, 0.1676], ["Si", 0.5, 0.8333, 0.1676], ["Si", 0.5, 0.3333, 0.1676], ["Si", 0.6667, 0.6667, 0.1676], ["Si", 0.8333, 0.0, 0.1676], ["Si", 0.6667, 0.1667, 0.1676], ["Si", 0.8333, 0.5, 0.1676], ["Si", 0.0, 0.8333, 0.1676], ["Si", 0.0, 0.3333, 0.1676], ["C", 1.0, 0.5, 0.1815], ["C", 0.1667, 0.8333, 0.1815], ["C", 0.0, 0.0, 0.1815], ["C", 0.1667, 0.3333, 0.1815], ["C", 0.3333, 0.6667, 0.1815], ["C", 0.3333, 0.1667, 0.1815], ["C", 0.5, 0.5, 0.1815], ["C", 0.6667, 0.8333, 0.1815], ["C", 0.5, 1.0, 0.1815], ["C", 0.6667, 0.3333, 0.1815], ["C", 0.8333, 0.6667, 0.1815], ["C", 0.8333, 0.1667, 0.1815], ["Si", 1.0, 0.5, 0.2235], ["Si", 0.1667, 0.8333, 0.2235], ["Si", 0.0, 0.0, 0.2235], ["Si", 0.1667, 0.3333, 0.2235], ["Si", 0.3333, 0.6667, 0.2235], ["Si", 0.3333, 0.1667, 0.2235], ["Si", 0.5, 0.5, 0.2235], ["Si", 0.6667, 0.8333, 0.2235], ["Si", 0.5, 1.0, 0.2235], ["Si", 0.6667, 0.3333, 0.2235], ["Si", 0.8333, 0.6667, 0.2235], ["Si", 0.8333, 0.1667, 0.2235], ["C", 0.1667, 0.6667, 0.2375], ["C", 0.3333, 0.0, 0.2375], ["C", 0.1667, 0.1667, 0.2375], ["C", 0.3333, 0.5, 0.2375], ["C", 0.5, 0.8333, 0.2375], ["C", 0.5, 0.3333, 0.2375], ["C", 0.6667, 0.6667, 0.2375], ["C", 0.8333, 0.0, 0.2375], ["C", 0.6667, 0.1667, 0.2375], ["C", 0.8333, 0.5, 0.2375], ["C", 0.0, 0.8333, 0.2375], ["C", 0.0, 0.3333, 0.2375], ["H", 0.1667, 0.6667, 0.2612], ["H", 0.3333, 0.0, 0.2612], ["H", 0.1667, 0.1667, 0.2612], ["H", 0.3333, 0.5, 0.2612], ["H", 0.5, 0.8333, 0.2612], ["H", 0.5, 0.3333, 0.2612], ["H", 0.6667, 0.6667, 0.2612], ["H", 0.8333, 0.0, 0.2612], ["H", 0.6667, 0.1667, 0.2612], ["H", 0.8333, 0.5, 0.2612], ["H", 0.0, 0.8333, 0.2612], ["H", 0.0, 0.3333, 0.2612], ["O", 0.8363, 0.1702, 0.6431], ["O", 0.1633, 0.081, 0.7724], ["O", 0.555, 0.6469, 0.7064], ["O", 0.5178, 0.2252, 0.6933], ["O", 0.2592, 0.3667, 0.7891], ["O", 0.0582, 0.1813, 0.8363], ["Y", 0.8946, 0.0509, 0.6749], ["Y", 0.8929, 0.8474, 0.9333], ["O", 0.0596, 0.8808, 0.7019], ["O", 0.6849, 0.1947, 0.7547], ["O", 0.0876, 0.5897, 0.7074], ["O", 0.8484, 0.665, 0.9627], ["Y", 0.518, 0.6988, 0.9333], ["O", 0.3085, 0.103, 0.7327], ["O", 0.007, 0.488, 0.9611], ["O", 0.2982, 0.5264, 0.7185], ["O", 0.6996, 0.6804, 0.9116], ["Y", 0.6212, 0.1085, 0.9307], ["O", 0.4932, 0.235, 0.8149], ["Y", 0.0866, 0.8142, 0.8657], ["Y", 0.1396, 0.4572, 0.6766], ["O", 0.0506, 0.5888, 0.7689], ["O", 0.4829, 0.4967, 0.6436], ["B", 0.5104, 0.7678, 0.7892], ["Y", 0.7823, 0.0591, 0.7466], ["Y", 0.0112, 0.7572, 0.7898], ["O", 0.4636, 0.0, 0.9668], ["Y", 0.6119, 0.0994, 0.8092], ["O", 0.6875, 0.8555, 0.6461], ["O", 0.4537, 0.6128, 0.7892], ["B", 0.4316, 0.5342, 0.7183], ["O", 0.4988, 0.4948, 0.9624], ["O", 0.9638, 0.0229, 0.723], ["O", 0.0138, 0.0102, 0.6432], ["O", 0.6754, 0.8184, 0.8539], ["O", 0.1918, 0.3342, 0.9642], ["O", 0.078, 0.9289, 0.8247], ["O", 0.3592, 0.8622, 0.7042], ["O", 0.2507, 0.7782, 0.8838], ["Y", 0.9125, 0.4555, 0.8665], ["Y", 0.2118, 0.4098, 0.8695], ["B", 0.9777, 0.8986, 0.723], ["O", 0.9368, 0.2827, 0.6979], ["O", 0.6529, 0.3211, 0.9623], ["Y", 0.7226, 0.4627, 0.8116], ["O", 0.3957, 0.4606, 0.8332], ["B", 0.2327, 0.0215, 0.7567], ["O", 0.957, 0.635, 0.8339], ["O", 0.8117, 0.6448, 0.6461], ["O", 0.6633, 0.3362, 0.6428], ["O", 0.6857, 0.4591, 0.8585], ["Y", 0.5177, 0.2343, 0.8705], ["Y", 0.8604, 0.9362, 0.8265], ["O", 0.3234, 0.1283, 0.969], ["Y", 0.1789, 0.2544, 0.7386], ["Y", 0.7144, 0.2185, 0.6765], ["O", 0.8032, 0.3154, 0.8222], ["Y", 0.9869, 0.671, 0.6754], ["O", 0.2029, 0.2385, 0.6874], ["O", 0.4751, 0.8388, 0.8091], ["O", 0.034, 0.9676, 0.8921], ["O", 0.9015, 0.7939, 0.744], ["O", 0.1509, 0.2206, 0.9046], ["Y", 0.5416, 0.2741, 0.7395], ["O", 0.1713, 0.315, 0.6417], ["B", 0.1465, 0.1064, 0.8879], ["O", 0.8038, 0.0667, 0.7984], ["Y", 0.2425, 0.1658, 0.8183], ["O", 0.6954, 0.835, 0.9634], ["Y", 0.9093, 0.4231, 0.737], ["O", 0.9572, 0.6482, 0.9031], ["O", 0.596, 0.8287, 0.7643], ["O", 0.5676, 0.9032, 0.9115], ["Y", 0.5932, 0.5977, 0.8687], ["O", 0.7813, 0.715, 0.8004], ["B", 0.3426, 0.0159, 0.9534], ["O", 0.3083, 0.1843, 0.645], ["O", 0.0749, 0.4485, 0.9027], ["O", 0.4054, 0.6037, 0.889], ["O", 0.094, 0.462, 0.8412], ["O", 0.5014, 0.0069, 0.6481], ["Y", 0.3091, 0.0157, 0.6828], ["O", 0.5063, 0.3881, 0.9035], ["Y", 0.1553, 0.6663, 0.9263], ["Y", 0.4742, 0.8375, 0.8673], ["O", 0.9958, 0.2733, 0.7563], ["O", 0.5489, 0.059, 0.8552], ["O", 0.8104, 0.1572, 0.9625], ["O", 0.0067, 0.0246, 0.9635], ["O", 0.4449, 0.4253, 0.7322], ["Y", 0.0109, 0.2954, 0.9382], ["O", 0.7316, 0.2998, 0.9012], ["O", 0.2263, 0.8949, 0.7647], ["O", 0.3233, 0.6512, 0.6469], ["O", 0.329, 0.6671, 0.9612], ["O", 0.7039, 0.4723, 0.7632], ["Y", 0.2492, 0.7152, 0.7399], ["O", 0.2028, 0.8684, 0.9611], ["O", 0.263, 0.1376, 0.8694], ["O", 0.1665, 0.8375, 0.6468], ["O", 0.0044, 0.5047, 0.6455], ["B", 0.3664, 0.4809, 0.8044], ["Y", 0.6121, 0.4636, 0.6737], ["Y", 0.6728, 0.6574, 0.7563], ["O", 0.6921, 0.0064, 0.6996], ["Y", 0.9979, 0.3043, 0.8056], ["O", 0.7863, 0.4613, 0.701], ["Y", 0.3476, 0.2873, 0.9364], ["Y", 0.5077, 0.8197, 0.6762], ["O", 0.3841, 0.0705, 0.9241], ["Y", 0.7287, 0.4891, 0.9266], ["B", 0.2265, 0.2402, 0.6579]]}, "definitions": "The barrier for holes is the channel's valence edge less the insulator's, and that for electrons is the insulator's conduction edge less the channel's. By our own rule, the glass's valence edge passes over one filled level for every 20 anions, which in oxides usually puts it 0.2 to 0.7 eV under the highest, and with nitrogen can put it further. Its conduction edge passes over up to as many empty levels that are spread over fewer than ten atoms.", "run_times": ["r²SCAN and HSE06 on the channel's crystal (8 atoms): 8 s on 16 vCPUs (Intel Xeon).", "melt, quench and vibrations of the glass with PET-MAD, 6 runs (100 atoms): 907 to 968 s each on 4 vCPUs (Intel Xeon).", "r²SCAN relaxation of the glass in the DFT code, 6 runs (100 atoms): 92 to 464 s each on 16 vCPUs (AMD EPYC, Intel Xeon).", "levels of the glass in the DFT code, once with HSE06 and twice with dielectric-dependent PBE0, 6 runs (100 atoms): 196 to 310 s each on 16 vCPUs (AMD EPYC, Intel Xeon).", "melt and quench of the insulator on the channel with PET-MAD, 10 runs (280 atoms): 703 to 1,833 s each on 16 vCPUs (AMD EPYC).", "r²SCAN relaxation of the stack in the DFT code, 10 runs (376 atoms): 178 to 495 s each on 16 vCPUs (AMD EPYC, Intel Xeon)."]}